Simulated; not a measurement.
{"formula": "ScZr2Pd", "space_group": "I4/mmm", "property": "relaxed structure and formation energy", "method": {"name": "r²SCAN", "program": "dft", "known_error": "On alloys and other crystals with few anions or none in our tests, it missed measured formation enthalpies by 0.05 eV per atom and volumes by 1.5% on average. Its competing phases and elements may have used any of our builds. Put on one zero, their energies agreed within 0.13 meV per atom in nine of ten, but about one magnetic run in fifty ended in another state."}, "notes": ["A learned potential took the relaxation's first steps, and DFT finished it. No distortion of lower symmetry was looked for, except any that an order of spins or orbitals brings, so the crystal may be unstable against one.", "The hull is built from a list of measured and predicted phases of these elements, in the same method. Most of those were relaxed by a learned potential and then loosely by DFT, which in a few left the potential's cell as it was.", "In our tests the cohesive energies of 22 transition metals missed by 0.4 eV per atom on average, and a compound carries its elements' errors in proportion.", "The states at the Fermi level are averaged over about 0.1 eV.", "A label such as Zr1 counts that element's sites, in the structure's order.", "The formation energy is relative to hcp Sc (ferromagnetic in r²SCAN, unlike the real metal; the moments lower that metal by about 40 meV per Sc atom), ω-Zr (lower in r²SCAN than its usual form) and fcc Pd (ferromagnetic in r²SCAN, unlike the real metal; the moments lower that metal by about 10 meV per Pd atom).", "Our list of phases has no other structure of this formula, so none was compared."], "structure": {"cell": {"a": 4.712, "c": 14.869}, "sites": [["Sc", "4e", 0, 0, 0.1438], ["Zr", "4c", 0, 0.5, 0], ["Zr", "4e", 0, 0, 0.3644], ["Pd", "4d", 0, 0.5, 0.25]], "relaxed_in": "r²SCAN", "before_relaxation": {"source": "a calculated one from the Alexandria database", "space_group": "I4/mmm", "cell": {"a": 4.719, "c": 14.894}, "sites": [["Sc", "4e", 0, 0, 0.1426], ["Zr", "4c", 0, 0.5, 0], ["Zr", "4e", 0, 0, 0.3653], ["Pd", "4d", 0, 0.5, 0.25]]}}, "values": {"formation_energy_eV_per_atom": -0.382, "energy_above_hull_meV_per_atom": 72, "cohesive_energy_eV_per_atom": 5.26, "band_gap_eV": 0.0, "states_at_fermi_level_per_eV_per_atom": 1.03, "unenhanced_sommerfeld_coefficient_mJ_per_K2_per_mol_of_atoms": 2.42, "density_g_per_cm3": 6.72, "volume_Å3_per_atom": 20.63, "magnetic_order": "none", "dimensions_of_bonding": 3, "is_polar": false, "nearest_neighbours_Å": {"Sc–Pd": 2.84, "Zr–Pd": 2.91, "Zr–Zr": 3.1}, "neighbours": {"Sc": "4 Pd at 2.84 Å and 9 Zr (4 at 3.18, 1 at 3.28 and 4 at 3.33 Å)", "Zr1": "8 Zr (4 at 3.10 and 4 at 3.33 Å) and 4 Sc at 3.18 Å", "Zr2": "4 Pd at 2.91 Å, 4 Zr at 3.10 Å and 5 Sc (1 at 3.28 and 4 at 3.33 Å)", "Pd": "4 Sc at 2.84 Å, 4 Zr at 2.91 Å and 4 Pd at 3.33 Å"}, "lowest_mixture_of_other_formulas": [{"formula": "ScPd", "space_group": "Pm-3m", "share_of_atoms": 0.5, "formation_energy_eV_per_atom": -0.908, "structure_is_from": "the Materials Project"}, {"formula": "Zr", "share_of_atoms": 0.5}], "energy_above_that_mixture_meV_per_atom": 72}, "notes_on_the_results": {"notes": ["No lower state came from starting with parallel or opposed spins."]}, "run_times": {"relaxation_and_ground_state": ["The learned potential PET-MAD, first guess at the structure, which DFT may not use (8 atoms): 14 s on 4 vCPUs (AMD EPYC).", "r²SCAN single point, 18 runs: from 9 s (8 atoms, 243 k-points, spin-polarised, light settings) to 40 s (16 atoms, 128 k-points, spin-polarised, light settings) on 4 vCPUs (AMD EPYC), summing to 5.2 min.", "r²SCAN single point, 2 runs (16 atoms, 128 k-points, spin-polarised, light settings): 15 to 16 s each on 16 vCPUs (AMD EPYC).", "r²SCAN relaxation (8 atoms, 243 k-points, 4 steps): 12 s on 4 vCPUs (AMD EPYC).", "r²SCAN single point with band energies (8 atoms, 288 k-points, bands at 128 k-points): 18 s on 4 vCPUs (AMD EPYC).", "Together these used 32 vCPU-minutes."]}}